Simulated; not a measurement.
{"formula": "Na2PO3F", "space_group": "P2_12_12_1", "property": "effective masses", "method": {"name": "r²SCAN without spin–orbit coupling or phonons, as the bare bands' conductivity masses, averaged over each edge's carriers at 300 K", "program": "The DFT code and BoltzTraP2 26.3.1", "known_error": "We have no test on bands as narrow as its holes', whose masses depend strongly on the functional, and whose real carriers often hop as small polarons, while in our tests the electrons' masses of 12 semiconductors were 8% off HSE06's."}, "notes": ["A carrier's mass is the harmonic mean over directions.", "The distance to the next band is the least at one k-point, among the states within 0.1 eV of the edge.", "A density-of-states mass gives the effective density of states at 300 K, and can lie under the conductivity mass where a band isn't parabolic.", "Values are capped at 50 mₑ. A heavier mass is only rough, and the interpolation's noise can make it far too light.", "The remaining notes are on the crystal's structure and ground state.", "The gap in r²SCAN is typically 20 to 30% too narrow, by our tests."], "structure": {"cell": {"a": 5.39, "b": 6.883, "c": 18.934}, "sites": [["Na", "4a", 0.2194, 0.0597, 0.3098], ["Na", "4a", 0.24, 0.7759, 0.1344], ["Na", "4a", 0.2306, 0.4129, 0.4628], ["Na", "4a", 0.2449, 0.2882, 0.1226], ["P", "4a", 0.198, 0.473, 0.7899], ["P", "4a", 0.2475, 0.0254, 0.968], ["O", "4a", 0.0079, 0.0378, 0.4367], ["O", "4a", 0.0251, 0.9567, 0.9262], ["O", "4a", 0.0789, 0.9475, 0.7014], ["O", "4a", 0.1882, 0.3794, 0.3392], ["O", "4a", 0.2135, 0.5214, 0.2144], ["O", "4a", 0.2252, -0.002, 0.0467], ["F", "4a", 0.1856, 0.7314, 0.3185], ["F", "4a", 0.2429, 0.2585, 0.9589]], "relaxed_in": "r²SCAN", "starting_structure": "a calculated one from the Materials Project"}, "values": {"electron_mass_mₑ": 0.54, "electron_masses_by_direction_mₑ": {"along b": 0.5, "along a": 0.55, "along c": 0.56}, "electron_density_of_states_mass_mₑ": 0.53, "effective_density_of_conduction_states_at_300_K_per_cm3": 9.8e+18, "conduction_bottom_at": "Γ", "distance_to_the_next_conduction_band_eV": 0.24, "hole_mass_mₑ": 29, "hole_masses_by_direction_mₑ": {"along a": 16, "along c": 30, "along b": "over 50"}, "hole_density_of_states_mass_mₑ": 22, "effective_density_of_valence_states_at_300_K_per_cm3": 2.6e+21, "valence_top_at": "Γ", "distance_to_the_next_valence_band_eV": 0.0}, "ground_state": {"method": "r²SCAN", "program": "dft", "energy_above_hull_meV_per_atom": 15, "magnetic_order": "none"}, "notes_on_the_results": {"notes": ["Holes, whose edge lies at Γ: 16.1 mₑ along a, 30.2 along c and 130 along b, with a harmonic mean of 29.1. Their density-of-states mass, with all bands and valleys, is 22.1 mₑ. At the edge's own wavevector, the next band lies 0.03 eV lower. Among the states within 0.1 eV of the edge, that vertical distance falls to zero."]}, "run_times": {"this_property": ["r²SCAN single point with band energies, 6 runs (56 atoms, 16 k-points): from 36 s (bands at 24 k-points) to 7.8 min (bands at 320 k-points) on 16 vCPUs, summing to 18 min.", "BoltzTraP2, band interpolation and Boltzmann transport (56 atoms, 10 bands, 238 irreducible k-points): 8 s on 4 vCPUs (Intel Xeon).", "Together these used 4.9 vCPU-hours."]}}